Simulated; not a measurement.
{"formula": "CaZn2N2", "space_group": "P-3m1", "property": "relaxed structure and ground state", "method": {"name": "optB86b-vdW", "program": "VASP 6.6.1", "in_general": "The crystal is relaxed with density functional theory in VASP, a plane-wave PAW code, using optB86b-vdW, a nonlocal van der Waals functional, with spin. DFT starts from a learned potential's guess (PET-MAD or PET-OMat) where that lies near the starting structure, and from the starting structure too where the guess goes far. A few collinear magnetic orders are tried wherever a moment survives, and the relaxation keeps the starting symmetry unless such an order lowers it. All this is at 0 K, for perfectly ordered crystals, without zero-point energy, spin–orbit coupling or a Hubbard U. VASP gives the energies, forces and stresses, and our own optimiser moves the atoms and the cell, with the stress corrected for the finite cutoff."}, "values": {"volume_Å3_per_atom": 12.29, "density_g_per_cm3": 5.37, "formation_energy_eV_per_atom": -0.546, "band_gap_eV": 0.77, "least_direct_gap_eV": 0.77, "magnetic_order": "none"}, "structure": {"cell": {"a": 3.446, "c": 5.979}, "sites": [["Ca", "1a", 0, 0, 0], ["Zn", "2d", "1/3", "2/3", 0.3608], ["N", "2d", "1/3", "2/3", 0.7415]], "relaxed_in": "optB86b-vdW", "starting_structure": "a calculated one from the Materials Project", "before_relaxation": {"space_group": "P-3m1", "cell": {"a": 3.446, "c": 5.99}, "sites": [["Ca", "1a", 0, 0, 0], ["Zn", "2d", "1/3", "2/3", 0.362], ["N", "2d", "1/3", "2/3", 0.7384]]}}, "notes_on_the_results": {"notes": ["Relaxed CaZn₂N₂: space group P-3m1, 5 atoms in the primitive cell, 12.29 Å³ per atom, 5.37 g/cm³", "Neighbours: Ca has 6 N at 2.52 Å and 6 Zn at 2.93 Å [CaN₆ octahedron, angles 86 to 94°]. Zn has 4 N (3 at 2.08 and 1 at 2.28 Å), 3 Zn at 2.59 Å and 3 Ca at 2.93 Å [ZnN₄ tetrahedron]. N has 4 Zn (3 at 2.08 and 1 at 2.28 Å) and 3 Ca at 2.52 Å. The shortest Ca–Ca distance is 3.45 Å.", "Formation energy: −0.546 eV per atom, from fcc Ca (space group Fm-3m), hcp Zn (space group P6_3/mmc) and N₂ molecules.", "Magnetism: no moments survive from a start with parallel spins.", "Band gap (optB86b-vdW): 0.77 eV, direct, at Γ."]}, "run_times": {"this_calculation": ["VASP, optB86b-vdW single point, 3 runs (5 atoms): from 28 s (81 k-points, spin-polarised, light settings) to 38 s (576 k-points) on 16 vCPUs (AMD EPYC), summing to 98 s.", "The learned potential PET-OMat, finite-difference Hessian to precondition DFT's relaxation (5 atoms): 7 s on 4 vCPUs (Intel Xeon).", "VASP, optB86b-vdW relaxation (5 atoms, 196 k-points, 3 steps): 52 s on 16 vCPUs (Intel Xeon).", "VASP, optB86b-vdW single point with band energies (5 atoms, 375 k-points, bands at 241 k-points): 53 s on 16 vCPUs (Intel Xeon).", "Together these used 55 vCPU-minutes."]}}